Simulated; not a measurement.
{"formula": "ZnGa2Se2S2", "space_group": "C2", "property": "orbital make-up of the electronic states", "method": {"name": "r²SCAN, with Löwdin's projections of the states", "program": "our DFT code", "known_error": "In our tests on 61 crystals, our DFT code and VASP agreed within 0.05 eV on a centre and 1 point on a share nine times in ten, but another choice of orbitals often changes a share by 10 to 60% of itself, and typically moves a centre by 0.1 eV, or by 0.3 for an early metal's d and 0.7 for a metal's p."}, "notes": ["Our DFT code projects the states on free atoms' orbitals, made orthogonal by Löwdin's method, and our own script averages over energy, so counts and shares are approximate.", "A shell's centre is the mean energy of the middle 80% of its filled states, over all its element's atoms, and its marks are the means around their 10% and 90% points. Its count includes its share of the bonds, so a formally empty shell has one too.", "In our tests against measurement (in arXiv:1505.05245 and arXiv:2007.11150), r²SCAN put the d states of Zn and Cd 1.6 to 3.2 eV too high.", "Energies are from the valence-band top, and states are counted down to −17 eV. A shell may have gaps between its marks, so its centre is a mean and needn't be a level. Weight in a distant band can pull a mark far out, and the centre too.", "The shares of the highest filled and the lowest empty state are means over any states that are degenerate with them. Those within 0.3 eV can differ, since a flatter band nearby can outweigh that state.", "These states are calculated without spin–orbit coupling, which would split Se 4p.", "The remaining notes are on the crystal's structure and ground state.", "The gap in r²SCAN is typically 20 to 30% too narrow, by our tests."], "caution": "Some of these results are doubtful; see the notes after them.", "structure": {"cell": {"a": 7.623, "b": 10.638, "c": 5.431, "beta": 134.11}, "sites": [["Zn", "2a", 0, 0, 0], ["Ga", "2a", 0, 0.4975, 0], ["Ga", "2b", 0, 0.7401, 0.5], ["Se", "4c", 0.2324, 0.3619, 0.4951], ["S", "4c", 0.2434, 0.6241, -0.0026]], "relaxed_in": "r²SCAN", "starting_structure": "a calculated one from the Open Quantum Materials Database"}, "values": {"filled_shells": {"Zn 3d": {"electrons_per_atom": 10.0, "centre_eV": -6.3, "lower_mark_eV": -6.6, "upper_mark_eV": -5.6}, "Ga 4s": {"electrons_per_atom": 1.0, "centre_eV": -7.34, "lower_mark_eV": -13.3, "upper_mark_eV": -4.2}, "Ga 4p": {"electrons_per_atom": 1.7, "centre_eV": null, "lower_mark_eV": null, "upper_mark_eV": -1.7}, "Se 4p": {"electrons_per_atom": 4.6, "centre_eV": -2.22, "lower_mark_eV": -5.4, "upper_mark_eV": -0.5}, "S 3p": {"electrons_per_atom": 4.7, "centre_eV": -2.63, "lower_mark_eV": -5.9, "upper_mark_eV": -0.7}}, "shares_within_0.3_eV_of_the_valence_band_top_percent": {"Se 4p": 68, "S 3p": 24, "Ga 4p": 2, "Zn 3d": 1, "the rest": 4}, "shares_within_0.3_eV_of_the_conduction_band_bottom_percent": {"Ga 4s": 31, "Se 4p": 13, "S 3p": 11, "Ga 4p": 2, "the rest": 42}, "shares_of_the_highest_filled_state_percent": {"Se 4p": 69, "S 3p": 24, "Ga 4p": 2, "Zn 3d": 2, "the rest": 3}, "shares_of_the_lowest_empty_state_percent": {"Ga 4s": 33, "Se 4p": 12, "S 3p": 9, "the rest": 46}}, "ground_state": {"method": "r²SCAN", "program": "our DFT code", "energy_above_hull_meV_per_atom": 6, "magnetic_order": "none"}, "notes_on_the_results": {"notes": ["Part of Ga 4p lies far down, among the s bands, which pull its lower mark down to −12.8 eV, and can pull its centre too, which comes out at −5.83 eV, so neither is given as a value.", "The rest of the states lies in shells that aren't named, such as most elements' outer s, or in no orbital, as between the atoms. At the conduction-band bottom it is so large that the named shells are a poor description. Most metals' empty p shells aren't projected on, so their neighbours' counts and shares take in part of that weight."]}, "run_times": {"this_property": ["Our DFT code, r²SCAN single point with density of states (7 atoms, 5×5×5 k-mesh, 12×12×12 k-mesh for the density of states): 40 s on 16 vCPUs (AMD EPYC)."]}}